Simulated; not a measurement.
{"formula": "K2MoBr6", "space_group": "I4/m", "property": "effective masses", "method": {"name": "r²SCAN+U+rVV10 without spin–orbit coupling or phonons, as the bare bands' conductivity masses, averaged over each edge's carriers at 300 K", "program": "The DFT code and BoltzTraP2 26.3.1"}, "notes": ["A carrier's mass is the harmonic mean over directions.", "The distance to the next band is the least at one k-point, among the states within 0.1 eV of the edge.", "The masses are averaged over magnetic domains.", "The moments are held in their order, which a real crystal may have lost at 300 K. Another order, even of nearly the same energy, can halve or double a heavy mass.", "Values are capped at 50 mₑ. A heavier mass is only rough, and the interpolation's noise can make it far too light.", "These masses can depend strongly on the U, and with the same U two codes differed by a quarter in one of our tests. Real carriers in such a crystal may hop as small polarons, which are left out.", "The remaining notes are on the crystal's structure and ground state.", "r²SCAN+U+rVV10 can choose the wrong magnetic order, or give one to a crystal that really has none."], "caution": "Some of these results are doubtful; see the notes after them.", "values": {"electron_mass_mₑ": 4.3, "electron_masses_by_direction_mₑ": {"in the ab plane": 2.9, "along c": "over 50"}, "electron_density_of_states_mass_mₑ": 5.4, "effective_density_of_conduction_states_at_300_K_per_cm3": 3.2e+20, "distance_to_the_next_conduction_band_of_its_spin_eV": 1.44, "hole_mass_mₑ": 2.7, "hole_masses_by_direction_mₑ": {"in the ab plane": 4.0, "along c": 1.6}, "hole_density_of_states_mass_mₑ": 3.7, "effective_density_of_valence_states_at_300_K_per_cm3": 1.8e+20, "distance_to_the_next_valence_band_of_its_spin_eV": 0.05}, "structure": {"cell": {"a": 6.988, "c": 11.233}, "sites": [["K", "4d", 0, 0.5, 0.25], ["Mo", "2a", 0, 0, 0], ["Br", "4e", 0, 0, 0.2322], ["Br", "8h", 0.1918, 0.3079, 0]], "relaxed_in": "r²SCAN+U+rVV10 (U = 2.7 eV on Mo)", "starting_structure": "a calculated one, made by putting other elements into a structure from the Materials Project or the Crystallography Open Database and relaxing it with the learned potential PET-OMat"}, "ground_state": {"method": "r²SCAN+U+rVV10", "program": "dft", "energy_above_hull_meV_per_atom": 0, "magnetic_order": "antiferromagnetic"}, "notes_on_the_results": {"notes": ["Electrons: 2.86 mₑ in the ab plane and 200 along c, with a harmonic mean of 4.26. Their density-of-states mass, with all bands and valleys, is 5.40 mₑ. At the edge's own wavevector, the next band of its spin lies 1.45 eV higher. Among the states within 0.1 eV of the edge, that vertical distance falls to about 1.44 eV.", "The magnetic cell is twice as large as the crystal's primitive cell. That folds the bands, so the next band can be the same one, brought from another wavevector.", "The remaining notes are on the crystal's structure and ground state.", "The gap in r²SCAN+U+rVV10 may be too narrow, but a U on Mo or W can also open a gap in a crystal that is really a metal."], "on_the_method": {"known_error": "We have no test on magnets or on bands as narrow as its electrons', whose masses depend strongly on the functional and the U, and whose real carriers often hop as small polarons."}}, "run_times": {"this_property": ["r²SCAN+U+rVV10 single point with band energies, 6 runs (18 atoms, 72 k-points, spin-polarised): from 11 s (bands at 9 k-points) to 71 s (bands at 259 k-points) on 16 vCPUs, summing to 4.1 min.", "BoltzTraP2, band interpolation and Boltzmann transport (18 atoms, 18 bands, 510 irreducible k-points): 18 s on 4 vCPUs (AMD EPYC).", "Together these used 67 vCPU-minutes."]}}